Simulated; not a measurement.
{"property": "energy of a planar fault", "host": "GaP", "host_structure": "zinc-blende", "fault": "coherent twin boundary on (1 1 1)", "condition": "10×10²⁰ free electrons per cm³", "series": ["The coherent twin boundary on (1 1 1) in zinc-blende GaP, by free carriers"], "definition": "The energy is the excess over the perfect crystal, for each unit of the fault's area. The twin is a rotated one, which keeps the crystal's polarity. The carriers have a uniform background of opposite charge in place of dopants, in the neutral crystal's lattice. The smearing weakens their binding, and a deep level can draw only on the carriers of this short cell.", "method": "r²SCAN, with plane waves and PAW, in a periodic cell of 44 atoms with no vacuum, and two boundaries in its 69 Å. The stacking defines the structure, so none was searched for. The atoms and the cell relaxed along the normal, keeping the threefold symmetry. The plane waves faded out smoothly about a cutoff of 360 eV, with Gaussian smearing of 0.1 eV, and energies are taken to zero width. It was relaxed on 13×13×1 k-points, and its energy is on 26×26×2. The DFT code's search for lower electronic states ran on each final structure, and included magnetic ones. HSE06, PBEsol and LDA repeated it as single points on r²SCAN's structures, at 300, 300 and 300 eV. The structures were scaled by 0.998 for PBEsol and 0.989 for LDA, which brings the pure host to that functional's own volume. HSE06 took the coarser mesh, and its energies add r²SCAN's change from that to the finer one. There is no spin–orbit coupling, and no vibration or temperature. Neighbours are listed out to 2.88 Å, or to 1.22 times the nearest one's distance if that is more.", "known_errors": "Against measured intrinsic, I2 and single Shockley faults in 20 semiconductors, the median error was 10% (6 mJ/m²) in r²SCAN, 11% in HSE06, 18% in PBEsol and 29% in LDA. r²SCAN missed by a factor of 1.7 to 4.6 in ZnO, where it was low, and in GaN, InN, BeO, ZnS and ZnSe, where it was high. Other stackings' energies weren't checked. Cells half as long again moved 14 faults' energies by 1.2 mJ/m² (0.5%) on average, and at most by 9 (2.5%). The effect of strain or of carriers hasn't been checked against measurements.", "fault_energy_mJ_per_m2": {"r2SCAN": 13.9, "HSE06": 15.4, "PBEsol": 9.5, "LDA": 12.1}, "agreement": "The methods agree on the sign. They span 5.9, or 46% of their mean size.", "at_the_fault_r2SCAN": {"energy_for_each_cell_of_the_plane_meV": 11.1, "area_of_that_cell_ang2": 12.87, "on_the_coarser_mesh_mJ_per_m2": 14.0, "expansion_along_the_normal_ang": 0.001, "layers_by_cubic_or_hexagonal_stacking": "ccccchcccccccccchccccc", "nearest_inequivalent_atoms": [{"element": "P", "height_ang": -5.12, "stacking": "cubic", "neighbours_ang": "4 Ga at 2.361", "bader_charge_e": -0.94}, {"element": "Ga", "height_ang": -4.33, "stacking": "cubic", "neighbours_ang": "4 P at 2.360", "bader_charge_e": 0.9}, {"element": "P", "height_ang": -1.97, "stacking": "cubic", "neighbours_ang": "4 Ga at 2.360", "bader_charge_e": -0.94}, {"element": "Ga", "height_ang": -1.18, "stacking": "hexagonal", "neighbours_ang": "3 P at 2.361, 1 P at 2.368", "bader_charge_e": 0.9}, {"element": "P", "height_ang": 1.18, "stacking": "hexagonal", "neighbours_ang": "3 Ga at 2.360, 1 Ga at 2.368", "bader_charge_e": -0.94}, {"element": "Ga", "height_ang": 1.97, "stacking": "cubic", "neighbours_ang": "3 P at 2.360, 1 P at 2.366", "bader_charge_e": 0.9}, {"element": "P", "height_ang": 4.33, "stacking": "cubic", "neighbours_ang": "3 Ga at 2.360, 1 Ga at 2.366", "bader_charge_e": -0.94}, {"element": "Ga", "height_ang": 5.12, "stacking": "cubic", "neighbours_ang": "4 P at 2.360", "bader_charge_e": 0.9}]}, "perfect_crystal_r2SCAN": {"space_group": "F-43m (216)", "unstrained_cell_to_which_the_indices_refer": {"a_ang": 5.452, "b_ang": 5.452, "c_ang": 5.452, "alpha": 90.0, "beta": 90.0, "gamma": 90.0}, "bulk_modulus_at_fixed_shape_and_sites_GPa": 88, "unstrained_gap_eV": 1.85, "atoms": [{"element": "P", "neighbours_ang": "4 Ga at 2.361", "bader_charge_e": -0.94}, {"element": "Ga", "neighbours_ang": "4 P at 2.361", "bader_charge_e": 0.9}]}, "structure_r2SCAN": {"space_group": "P6_3mc (186)", "cell_ang": [[3.855, 0.0, 0.0], [1.928, 3.339, 0.0], [0.0, 0.0, 69.252]], "atoms_ang": ["Ga 0.000 0.000 -0.002", "P 0.000 0.000 2.359", "Ga 3.855 2.226 3.145", "P 3.855 2.226 5.506", "Ga 1.928 1.113 6.292", "P 1.928 1.113 8.653", "Ga 0.000 0.000 9.440", "P 0.000 0.000 11.800", "Ga 3.855 2.226 12.588", "P 3.855 2.226 14.946", "Ga 1.928 1.113 15.733", "P 1.928 1.113 18.100", "Ga 3.855 2.226 18.885", "P 3.855 2.226 21.251", "Ga 0.000 0.000 22.036", "P 0.000 0.000 24.398", "Ga 1.928 1.113 25.183", "P 1.928 1.113 27.545", "Ga 3.855 2.226 28.331", "P 3.855 2.226 30.692", "Ga 0.000 0.000 31.478", "P 0.000 0.000 33.839", "Ga 1.928 1.113 34.625", "P 1.928 1.113 36.986", "Ga 3.855 2.226 37.771", "P 3.855 2.226 40.132", "Ga 0.000 0.000 40.918", "P 0.000 0.000 43.279", "Ga 1.928 1.113 44.067", "P 1.928 1.113 46.426", "Ga 3.855 2.226 47.214", "P 3.855 2.226 49.572", "Ga 0.000 0.000 50.359", "P 0.000 0.000 52.727", "Ga 3.855 2.226 53.512", "P 3.855 2.226 55.877", "Ga 1.928 1.113 56.663", "P 1.928 1.113 59.024", "Ga 0.000 0.000 59.810", "P 0.000 0.000 62.171", "Ga 3.855 2.226 62.957", "P 3.855 2.226 65.318", "Ga 1.928 1.113 66.104", "P 1.928 1.113 68.465"]}, "notes_on_the_results": {"doubts": ["In HSE06 the DFT code warned of excitonic_instability. That is a numerical caution on a cell with little or no gap, and not a finding."]}, "run_times": ["r²SCAN relaxation of the perfect crystal, in the DFT code (2 atoms): 7 s on 8 vCPUs (AMD EPYC).", "r²SCAN relaxation of a fault, with single points of it and of the perfect crystal, in the DFT code (44 atoms): 527 s on 16 vCPUs (AMD EPYC).", "HSE06 single points on r²SCAN's structures, in the DFT code (44 atoms): 1,155 s on 32 vCPUs (AMD EPYC 9755).", "PBEsol search for the perfect crystal's volume, in the DFT code (2 atoms): 5 s on 8 vCPUs (AMD EPYC).", "PBEsol single points on r²SCAN's structures, in the DFT code (44 atoms): 274 s on 32 vCPUs (AMD EPYC 9755).", "LDA search for the perfect crystal's volume, in the DFT code (2 atoms): 5 s on 8 vCPUs (AMD EPYC).", "LDA single points on r²SCAN's structures, in the DFT code (44 atoms): 494 s on 16 vCPUs (Intel Xeon 6975P-C)."]}